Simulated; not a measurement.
{"formula": "C19H14N2O2", "space_group": "P-1", "property": "Bader charges", "method": {"name": "r²SCAN+rVV10, with Bader's analysis of the density", "program": "our DFT code", "known_error": "In our tests on over 100 crystals, our DFT code's and VASP's mean charges of an element differed by 0.01 e in the median, and by about 0.3 e at most, in perchlorates, where our DFT code's match a calculation with all the electrons."}, "notes": ["Sites are numbered by element in the order of the structure's list, and are given only where an element's atoms differ by 0.05 e or more.", "A Bader charge is not an oxidation state: in a salt it's usually smaller, and in an alloy it also counts how the atoms share the space.", "Our own script averages the atoms' charges, and gives any maximum of the density on a bond between two like atoms of a non-metal or metalloid to those atoms.", "The remaining notes are on the crystal's structure and ground state.", "In a crystal of molecules, the gap in r²SCAN+rVV10 was typically 35 to 45% narrower than by G₀W₀ in our tests."], "structure": {"cell": {"a": 6.87, "b": 10.323, "c": 11.086, "alpha": 79.95, "beta": 74.73, "gamma": 76.17}, "sites": [["C", "2i", 0.002, 0.0708, 0.3264], ["C", "2i", 0.0534, 0.1813, 0.3645], ["C", "2i", 0.0899, 0.6331, 0.1934], ["C", "2i", 0.0801, 0.3969, 0.7264], ["C", "2i", 0.0843, 0.7113, 0.0703], ["C", "2i", 0.093, 0.743, 0.5452], ["C", "2i", 0.1101, 0.2617, 0.9702], ["C", "2i", 0.1508, 0.9943, 0.2377], ["C", "2i", 0.1967, 0.9581, 0.6213], ["C", "2i", 0.2504, 0.2121, 0.3111], ["C", "2i", 0.2817, 0.2921, 0.8918], ["C", "2i", 0.2881, 0.3527, 0.7574], ["C", "2i", 0.2851, 0.7745, 0.4947], ["C", "2i", 0.3373, 0.582, 0.7872], ["C", "2i", 0.3361, 0.8829, 0.5346], ["C", "2i", 0.3416, 0.026, 0.1882], ["C", "2i", 0.3918, 0.1359, 0.2245], ["C", "2i", 0.4371, 0.7009, 0.3991], ["C", "2i", 0.4363, 0.5625, 0.3733], ["H", "2i", 0.0518, 0.6612, 0.5146], ["H", "2i", 0.0801, 0.4504, 0.6329], ["H", "2i", 0.109, 0.2133, 0.0653], ["H", "2i", 0.1119, 0.9102, 0.2091], ["H", "2i", 0.1699, 0.6063, 0.8187], ["H", "2i", 0.2387, 0.6031, 0.2169], ["H", "2i", 0.237, 0.0406, 0.6521], ["H", "2i", 0.2869, 0.2963, 0.3412], ["H", "2i", 0.4049, 0.5674, 0.8687], ["H", "2i", 0.4272, 0.2711, 0.9204], ["H", "2i", 0.3882, 0.6655, 0.7217], ["H", "2i", 0.4552, 0.9665, 0.1204], ["H", "2i", 0.4893, 0.9024, 0.4955], ["H", "2i", 0.4575, 0.8404, 0.817], ["O", "2i", 0.2368, 0.7523, 0.0042], ["O", "2i", 0.3168, 0.4875, 0.4252], ["N", "2i", 0.3978, 0.463, 0.7235], ["N", "2i", 0.4097, 0.2518, 0.674]], "relaxed_in": "r²SCAN+rVV10", "starting_structure": "a measured one from the Crystallography Open Database"}, "values": {"mean_charges_e": {"C": 0.19, "H": 0.08, "O": -1.21, "N": -1.19}, "charges_of_unlike_sites_e": {"C1": -0.02, "C2": -0.01, "C3": -0.04, "C4": -0.06, "C5": 0.99, "C6": -0.04, "C7": -0.04, "C8": -0.04, "C9": -0.03, "C10": -0.06, "C11": -0.08, "C12": 0.68, "C13": 0.0, "C14": 0.34, "C15": -0.03, "C16": -0.04, "C17": -0.04, "C18": 0.68, "C19": 1.52, "H1": 0.08, "H2": 0.12, "H3": 0.1, "H4": 0.05, "H5": 0.05, "H6": 0.08, "H7": 0.08, "H8": 0.08, "H9": 0.05, "H10": 0.11, "H11": 0.08, "H12": 0.05, "H13": 0.08, "H14": 0.09, "O1": -1.17, "O2": -1.24, "N1": -1.27, "N2": -1.11}, "mean_basin_volumes_Å3": {"C": 10.2, "H": 6.4, "O": 18.3, "N": 13.3}}, "ground_state": {"method": "r²SCAN+rVV10", "program": "our DFT code", "energy_above_hull_meV_per_atom": 234, "magnetic_order": "none"}, "notes_on_the_results": {"notes": ["The basins leave out 5% of the cell, where the density is under 0.001 electrons per bohr³."]}, "run_times": {"this_property": ["Our DFT code, r²SCAN+rVV10 single point with Bader charges (74 atoms, 72 k-points): 82 s on 16 vCPUs (Intel Xeon)."]}}